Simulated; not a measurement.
{"formula": "K8TiP4", "space_group": "Fd-3m", "property": "electric field gradients and quadrupole couplings", "method": {"name": "r²SCAN+rVV10", "program": "dft", "known_error": "In our tests on 74 crystals, 83 quadrupole couplings of various elements lay typically 10% from the measured ones, and within 25% four times in five, though small ones can be far off."}, "notes": ["The gradients are for atoms at rest. Vzz is the tensor's principal value of largest size. A coupling is the size of eQVzz/h, for the isotope's tabulated quadrupole moment Q (Stone, IAEA, INDC(NDS)-0833, 2021). A site's number counts its element's sites in the structure's order."], "caution": "The crystal's structure or ground state is in some doubt; see the notes after the results.", "structure": {"origin_choice": 2, "cell": {"a": 14.887}, "sites": [["K", "16c", 0, 0, 0], ["K", "48f", 0.4023, 0.125, 0.125], ["Ti", "8a", 0.125, 0.125, 0.125], ["P", "32e", 0.2208, 0.2208, 0.2208]], "relaxed_in": "r²SCAN+rVV10", "starting_structure": "a guess, made by putting other elements into another crystal's structure, and relaxing or resizing it with learned potentials"}, "values": {"sites": {"K1": {"Vzz_1e21_V_per_m2": -3.25, "asymmetry": 0.0, "Vzz_axis": "along ⟨111⟩ (towards a neighbouring Ti)", "isotope": "39K", "quadrupole_coupling_size_MHz": 4.74, "highest_NQR_line_MHz": 2.37}, "K2": {"Vzz_1e21_V_per_m2": 1.78, "asymmetry": 0.68, "Vzz_axis": "along ⟨110⟩", "isotope": "39K", "quadrupole_coupling_size_MHz": 2.6, "highest_NQR_line_MHz": 1.4}, "Ti": {"Vzz_1e21_V_per_m2": 0.0}, "P": {"Vzz_1e21_V_per_m2": 0.52, "asymmetry": 0.0}}}, "ground_state": {"method": "r²SCAN+rVV10", "program": "dft", "energy_above_hull_meV_per_atom": 0, "magnetic_order": "none"}, "notes_on_the_results": {"notes": ["The remaining notes are on the crystal's structure and ground state.", "At its size, the gap in r²SCAN+rVV10 is typically 20 to 40% too narrow, by our tests, and can be under half the real one."]}, "run_times": {"this_property": ["r²SCAN+rVV10 single point with electric field gradients (26 atoms, 4×4×4 k-mesh): 18 s on 16 vCPUs (Intel Xeon)."]}}